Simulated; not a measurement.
{"formula": "Fe4Ir2AlSi", "space_group": "P-4m2", "property": "electric field gradients and quadrupole couplings", "method": {"name": "r²SCAN", "program": "dft", "known_error": "These runs use the DFT code's usual PAW data, as the ground state did."}, "notes": ["The gradients are for atoms at rest. Vzz is the tensor's principal value of largest size. A coupling is the size of eQVzz/h, for the isotope's tabulated quadrupole moment Q (Stone, IAEA, INDC(NDS)-0833, 2021). A site's number counts its element's sites in the structure's order.", "Spin–orbit coupling is left out, which can move the gradients at and beside Ir. In our tests it moved some heavy elements' by next to nothing, and Bi's in Bi₂Se₃ by over half.", "The gradients are those of the magnetic state, whose order, uneven filling of the orbitals or slight distortion can give a site a gradient or an asymmetry that the structure's symmetry forbids. Where it makes a site's atoms differ, the largest is given. An NQR line leaves out the hyperfine field of that order, which would split it.", "The remaining notes are on the crystal's structure and ground state.", "r²SCAN puts the magnetic metals Cr, Fe and Co too low in energy beside many of their compounds, so one that has been made can seem unstable, most of all where that element is among its competing phases.", "r²SCAN can give a metal moments that are too large, or that the real one lacks, and can choose the wrong order."], "values": {"sites": {"Fe1": {"Vzz_1e21_V_per_m2": 1.74, "asymmetry": 0.0}, "Fe2": {"Vzz_1e21_V_per_m2": -1.66, "asymmetry": 0.0}, "Fe3": {"Vzz_1e21_V_per_m2": -0.53, "asymmetry": 0.46}, "Ir": {"Vzz_1e21_V_per_m2": -2.3, "asymmetry": 0.7, "Vzz_axis": "at right angles to c", "isotope": "191Ir", "quadrupole_coupling_size_MHz": 45.4, "highest_NQR_line_MHz": 24.5}, "Al": {"Vzz_1e21_V_per_m2": -0.1, "asymmetry": 0.0, "isotope": "27Al", "quadrupole_coupling_size_MHz": 0.362, "highest_NQR_line_MHz": 0.109}, "Si": {"Vzz_1e21_V_per_m2": 0.08, "asymmetry": 0.0}}}, "structure": {"cell": {"a": 4.125, "c": 5.875}, "sites": [["Fe", "1a", 0, 0, 0], ["Fe", "1c", 0.5, 0.5, 0.5], ["Fe", "2g", 0, 0.5, 0.2551], ["Ir", "2g", 0, 0.5, 0.7429], ["Al", "1b", 0.5, 0.5, 0], ["Si", "1d", 0, 0, 0.5]], "relaxed_in": "r²SCAN", "starting_structure": "a calculated one from the Open Quantum Materials Database"}, "ground_state": {"method": "r²SCAN", "program": "dft", "energy_above_hull_meV_per_atom": 54, "magnetic_order": "ferromagnetic"}, "notes_on_the_results": {"notes": ["By Löwdin's projections in the DFT code, Ir's d orbitals hold 8.18 electrons, and dxy + dx²−y² − (dxz + dyz)/2 − dz² is −0.04, with z along the axis of Vzz. These counts move charge from anions to cations, so they compare only between sites with like neighbours, and to about 0.03 electron. A positive imbalance makes Vzz more positive, but uneven p orbitals, which aren't counted, often outweigh it.", "The gradient at Ir is less sure than the known error says.", "At Fe1, Fe2, Fe3, Al and Si, a coarser mesh of k-points may change the gradient by up to a quarter, or by 0.04 × 10²¹ V/m² where it is small."]}, "run_times": {"this_property": ["r²SCAN single point with electric field gradients (8 atoms, 3,920 k-points, spin-polarised): 57 s on 16 vCPUs (Intel Xeon).", "r²SCAN single point with electric field gradients on a coarser k-mesh as a check (8 atoms, 1,792 k-points, spin-polarised): 79 s on 4 vCPUs (Intel Xeon).", "r²SCAN single point (8 atoms, 864 k-points, spin-polarised): 1.7 min on 4 vCPUs (AMD EPYC).", "Together these used 27 vCPU-minutes."]}}